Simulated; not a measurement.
{"formula": "C3H4BN2Cl3", "space_group": "P-1", "property": "point defect", "of": {"defect": "Br on Cl's site", "site": ["Cl", "2i", 0.2551, 0.251, 0.9363]}, "method": {"name": "r²SCAN+rVV10 supercell at one k-point, searched from several starting structures in PBEsol, corrected for its size, and set against HSE06's band edges", "program": "VASP 6.6.1, with our DFT code for the band edges and the permittivity, and pydefect 0.10.1 for the correction"}, "notes": ["Charges from +2 to −2 were calculated, in a supercell of 78 atoms whose images lie 10.6 Å apart. There, at one mean-value k-point, away from Γ, VASP relaxed 18 defect structures with PBEsol, and then, with r²SCAN+rVV10, the best at each charge that the defect held. A relaxation stops, often at its first step in the second functional, once it is predicted to gain under 4 meV more in the first or 8 meV in the second, and that gain is counted. One that runs out of steps may have up to 50 meV left. The size correction (after Kumagai and Oba) uses a static permittivity of 3.2 to 4.1 by axis. Of three sites it is on the one that is lowest at a charge of 0, by 0.02 and 0.04 eV in PBEsol. Its other charges were started only there, and on another site its levels may differ.", "An electron that might trap itself beside it wasn't sought. Only the nearest neighbours are listed, so longer bonds may be left out.", "The remaining notes are on the crystal's structure and ground state.", "In a crystal of molecules, the gap in r²SCAN+rVV10 was typically 35 to 45% narrower than by G₀W₀ in our tests."], "caution": "Some of these results are doubtful; see the notes after them.", "values": {"stable_charges": null, "transition_levels": null, "formation_energy_with_fermi_level_at_valence_band_top_eV": null, "formation_energy_with_fermi_level_in_mid_gap_eV": null}, "structure": {"cell": {"a": 5.986, "b": 7.166, "c": 8.467, "alpha": 84.48, "beta": 80.77, "gamma": 71.25}, "sites": [["C", "2i", 0.0252, 0.1388, 0.3188], ["C", "2i", 0.0538, 0.6624, 0.6693], ["C", "2i", 0.3006, 0.74, 0.7969], ["H", "2i", 0.0198, 0.4324, 0.382], ["H", "2i", 0.1263, 0.0414, 0.7898], ["H", "2i", 0.1768, 0.0269, 0.3588], ["H", "2i", 0.4476, 0.7313, 0.8589], ["B", "2i", 0.402, 0.3688, 0.7608], ["N", "2i", 0.1318, 0.9051, 0.7619], ["N", "2i", 0.2573, 0.5884, 0.7419], ["Cl", "2i", 0.2551, 0.251, 0.9363], ["Cl", "2i", 0.2942, 0.6513, 0.2042], ["Cl", "2i", 0.4097, 0.2437, 0.5769]], "relaxed_in": "r²SCAN+rVV10", "starting_structure": "a measured one from the Crystallography Open Database"}, "ground_state": {"method": "r²SCAN+rVV10", "program": "our DFT code", "energy_above_hull_meV_per_atom": 143, "magnetic_order": "none"}, "notes_on_the_results": {"notes": ["The band edges are HSE06's, by our DFT code, 5.7 eV apart. Aligned by the mean electrostatic potential, HSE06's valence-band top lies 0.47 eV below r²SCAN+rVV10's, and its conduction-band bottom 0.45 eV above r²SCAN+rVV10's, whose gap is 4.78 eV with the supercell's settings. Unless it is said below, a deep level stays put while those edges move, so its depth changes by that edge's shift.", "The defect's levels aren't settled, since at a charge of −2 the whole cell rearranged. Started from the same rearrangement, the perfect supercell gains nothing that matters in PBEsol, so the rearrangement is the defect's own, and reaches too far for this cell.", "The study goes on without counting those runs of the defect, so none of the numbers below is settled. As the Fermi level rises through the gap, the defect's charge goes from 0 to −1. (0/−1) lies 5.52 eV above the valence-band top and 0.17 eV below the conduction-band bottom.", "At a charge of 0, it has 1 B at 2.06 Å and 1 H at 2.45 Å, where Cl had 1 B at 1.87 Å and 1 H at 2.41 Å. At a charge of −1, with one unpaired electron and 67% of the atoms' spin on one B and one C, it has 2 H at 2.15 to 2.47 Å, where Cl had 1 B at 1.87 Å (of which 1 B is now 3.05 Å away), and lies 0.4 Å off the site, and one B atom has moved 0.8 Å away from the defect's site.", "Formation energy, not settled: 1.14 eV with the Fermi level in mid-gap (1.14 eV at the valence-band top and 0.97 eV at the conduction-band bottom), with chemical potentials, counted from the elements at 0 K, of −1.08 eV for Br and −0.71 eV for Cl, in equilibrium with Br₂ gas at 1000 K and 1 bar, solid BN from the Materials Project, solid NH₄Cl from the Materials Project and solid BNH₃Cl₃ (structure by analogy). By these energies the crystal can't form from Cl₂, H₂ and N₂ at 1000 K and 1 bar (−1.20 eV for Cl, −0.71 eV for H and −1.03 eV for N), so, of the growths that its competing phases allow, the one that needs the least of those gases is taken, whether or not it is the best. These energies put the crystal 141 meV per atom above its competing phases of other formulas, so it is taken as level with them, which narrows the chemical potentials' range or fixes them.", "At a charge of −1 the defect can capture a hole from the valence-band top, which frees 5.52 eV. Its luminescence isn't settled, since its levels aren't, so these numbers are only for information. The atoms then move, by 5.6 amu^½ Å in mass-weighted distance, and give 1.23 eV to phonons, so the emission peaks at 4.29 eV. Of that relaxation, 0.14 eV is the correction for the cell's size, mostly for the ions' polarisation beyond it. The motion and its forces are only those within the cell. By the forces that set off that motion, the phonons' mean energy is 59 meV, and so the Huang–Rhys factor is 21. That makes the band 0.64 eV wide at half its height in the cold, and 0.70 eV at 300 K. The two states' parabolas cross 3.7 eV up, which is the classical barrier to capture without light. Any error in HSE06's gap passes into these energies.", "At a charge of −2 at least one starting structure didn't settle, or rearranged the whole cell, and is left out. (0/−1) lies inside r²SCAN+rVV10's own conduction band, and is in the gap only if it really stays put while that edge moves to HSE06's.", "These further numbers aren't settled. Another state at a charge of −2 isn't counted, since the whole cell rearranged. If it is counted, then by r²SCAN+rVV10's own states, at 0, −1 and −2, (0/−2) lies 1.04 eV below the conduction-band bottom."], "on_the_method": {"known_error": "This sort of defect wasn't checked systematically, but donors' levels deeper than 0.1 eV were 0.4 eV from measured ones on average, and anion vacancies' 0.6 eV; formation energies were 0.5 eV off for Schottky and Frenkel pairs, nearly all in halides, and a like calculation of neutral oxygen vacancies was 0.8 eV off."}}, "run_times": {"this_property": ["Our DFT code, r²SCAN single point (26 atoms, 32 k-points): 13 s on 4 vCPUs (AMD EPYC).", "Our DFT code, r²SCAN single point (26 atoms, 140 k-points): 17 s on 16 vCPUs (AMD EPYC).", "Our DFT code, r²SCAN single point with band energies, 4 runs (26 atoms): from 7 s (32 k-points, bands at 31 k-points) to 13 s (32 k-points, bands at 131 k-points) on 16 vCPUs, summing to 38 s.", "Our DFT code, HSE06 single point with band energies (26 atoms, 18 k-points, bands at 2 k-points): 1.8 min on 16 vCPUs (Intel Xeon).", "Our DFT code, r²SCAN DFPT Γ-point phonons, permittivity and Born charges with their ground state (26 atoms, 32 k-points, further k-points of its own for the field's response): 63 s on 16 vCPUs (Intel Xeon).", "pydefect, finite-size charge corrections, 19 runs: 2 to 3 s each on 4 vCPUs (AMD EPYC), summing to 39 s.", "Its runs, timed or not, include those on the perfect crystal, and any on an element, but not those behind its hull of competing phases."]}}